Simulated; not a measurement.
{"formula": "NaLa2IrO6", "space_group": "P2_1/c", "property": "magnetic ordering temperature, exchange couplings and magnons", "method": {"name": "r²SCAN fit to collinear orders' energies, with a classical Monte Carlo", "program": "The DFT code and UppASD 6.0.2", "known_error": "On insulators in our tests, it came within a quarter of the measured ordering temperature for 8 of 17, and was mostly too high."}, "notes": ["These values belong to the calculated collinear order, which may well not be the real one, and another order would have others.", "The couplings are from the energies of collinear orders, with the relaxed crystal held. 17 runs were made, in cells of up to 40 atoms. The k-meshes have 36 to 72 points.", "The model leaves out anisotropy, which can hold a collinear order against a small gain.", "The Curie–Weiss temperature is much rougher than an ordering temperature, and can have the wrong sign where couplings compete.", "A coupling's neighbours are the number of such pairs that an atom of its first site has, on average.", "With the same couplings, quantum spins S would have mean-field and Curie–Weiss temperatures (S + 1)/S times as large as these classical ones.", "The values leave out spin–orbit coupling.", "The remaining notes are on the crystal's structure and ground state.", "The magnetic orders were compared without spin–orbit coupling, which is strong on Ir, and can change which is lowest.", "r²SCAN can choose the wrong magnetic order, or give one to a crystal that really has none."], "caution": "Some of these results are doubtful; see the notes after them.", "structure": {"cell": {"a": 5.586, "b": 5.924, "c": 9.691, "beta": 123.44}, "sites": [["Na", "2a", 0, 0, 0], ["La", "4e", 0.2293, 0.0663, 0.744], ["Ir", "2d", 0.5, 0, 0.5], ["O", "4e", 0.1552, 0.1763, 0.449], ["O", "4e", 0.2806, 0.7247, 0.4441], ["O", "4e", 0.3666, 0.0398, 0.2635]], "relaxed_in": "r²SCAN", "starting_structure": "a measured one from the Crystallography Open Database"}, "values": {"neel_temperature_K": null, "mean_field_temperature_K": null, "curie_weiss_temperature_K": 9.5, "model_keeps_the_order": false, "magnon_bandwidth_meV": null, "mean_spins_with_what_they_induce_μB": {"Ir": 2.0}, "chief_couplings": [{"pair": "Ir–Ir", "distance_Å": 5.59, "neighbours": 2, "spins": "parallel", "J_meV": 0.5}, {"pair": "Ir–Ir", "distance_Å": 5.68, "neighbours": 4, "spins": "half opposed", "J_meV": 0.14}, {"pair": "Ir–Ir", "distance_Å": 5.8, "neighbours": 4, "spins": "half opposed", "J_meV": 1.88}, {"pair": "Ir–Ir", "distance_Å": 5.92, "neighbours": 2, "spins": "opposed", "J_meV": -3.3}]}, "ground_state": {"method": "r²SCAN", "program": "dft", "energy_above_hull_meV_per_atom": 0, "magnetic_order": "antiferromagnetic"}, "notes_on_the_results": {"notes": ["They are fitted to E = −Σ J e·e over pairs of unit vectors, so a positive J favours parallel spins. There are 6 couplings, out to 8.1 Å, which take in those of longer bonds. Of the couplings, 2 are too small to tell from none, and taken as none. The fit misses the energies by 0.08 meV per spin, where those energies span 11 meV per spin.", "All of one atom's couplings add up to: Ir +7.61 meV. In such a sum each counts as positive where it favours this order. In the model, parallel spins lie 2.6 meV per spin above this order, with the structure held.", "Cooled in UppASD, the model ends in a spiral or canted state, 0.61 meV per spin below this order. That gain is 13.9% of the cooled state's energy. In that state the Ir–Ir pairs at 5.80 Å that are opposed in this order have a mean cosine of +0.31, and the Ir–Ir pairs at 5.80 Å that are parallel in this order have a mean cosine of +0.31.", "In a classical Monte Carlo (UppASD) the cooled state orders at 16 K, against 34 K in mean field. Since that state isn't the collinear order that was calculated, neither of its temperatures is given as a value.", "The remaining notes are on the crystal's structure and ground state.", "Without a U, the gap in r²SCAN of a compound with moments on an open d shell can be several times too narrow.", "By the formula's charges, its Ir has four 5d electrons, and in an octahedron spin–orbit coupling usually leaves such an ion with no moment (J = 0). So the real crystal may well have no moments on Ir, and no order of them. In our tests K₂OsBr₆ and Ba₂YIrO₆ kept their moments even with the coupling, though both are really non-magnetic (Warzanowski et al., doi:10.1103/PhysRevB.108.125120, 2023; and Hammerath et al., arXiv:1707.06027, 2017)."]}, "run_times": {"this_property": ["r²SCAN single point, 17 runs (spin-polarised): from 14 s (20 atoms, 72 k-points) to 34 s (40 atoms, 40 k-points) on 16 vCPUs (AMD EPYC), summing to 6.5 min.", "UppASD, classical Heisenberg Monte Carlo temperature scan with the model's ground state (4 spins and 24 couplings per cell, supercells of some thousands of spins): 35 s on 16 vCPUs (AMD EPYC).", "Together these used 1.9 vCPU-hours."]}}